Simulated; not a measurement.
{"formula": "K3SmTb2Te6", "space_group": "C2/m", "property": "band gap", "method": {"name": "HSE06, without phonons or spin–orbit coupling, but for the values that name the coupling", "program": "our DFT code", "known_error": "In our tests on six semiconductors with 4f electrons in the core, HSE06's gap was narrower than the measured one, mostly an edge of absorption, by 0.35 eV on average and by up to 0.6."}, "notes": ["HSE06's band edges were sought on its k-mesh, at points where the ground state's bands lie at or near their edges, and where its own levels pointed to a narrower gap. So a place that symmetry doesn't fix is usually taken from those bands, and is only rough.", "Real 4f levels can lie within the gap, and absorb light below it.", "Coordinates of k are in the reciprocal axes of the conventional cell.", "The remaining notes are on the crystal's structure and ground state.", "Sm and Tb are calculated as trivalent, with their 4f electrons held in the core, so those moments and levels are left out. Their PAW files are pslibrary's, regenerated with an added f projector that was set by agreement with VASP.", "Sm's empty 4f level may really lie below the conduction band, and narrow the gap.", "The ground state's values with spin–orbit coupling are our DFT code's without it, plus the changes that VASP finds in r²SCAN, since our DFT code can't add it with our PAW files that hold 4f electrons in the core."], "caution": "The crystal's structure or ground state is in some doubt; see the notes after the results.", "values": {"band_gap_eV": 1.88, "gap_type": "indirect", "valence_top_at": "Γ", "conduction_bottom_at": "zone-boundary point k = (0.5, 0.5, −0.5)", "least_direct_gap_eV": 2.54, "least_direct_gap_at": "near k = (0, 0.84, 0)", "band_gap_with_spin_orbit_eV": 1.58, "least_direct_gap_with_spin_orbit_eV": 2.41}, "structure": {"cell": {"a": 7.775, "b": 13.468, "c": 8.508, "beta": 107.74}, "sites": [["K", "2a", 0, 0, 0], ["K", "4g", 0, 0.3346, 0], ["Sm", "2d", 0, 0.5, 0.5], ["Tb", "4h", 0, 0.1668, 0.5], ["Te", "4i", 0.234, 0, 0.7132], ["Te", "8j", 0.2397, 0.3315, 0.7136]], "relaxed_in": "r²SCAN+rVV10", "starting_structure": "a calculated one from the Alexandria database"}, "ground_state": {"method": "r²SCAN+rVV10", "program": "our DFT code", "energy_above_hull_meV_per_atom": 0, "band_gap_eV": 1.52, "band_gap_with_spin_orbit_eV": 1.22, "magnetic_order_without_4f_moments": "none"}, "notes_on_the_results": {"notes": ["The gap with spin–orbit coupling is HSE06's, less the 0.30 eV that the coupling takes from the gap in VASP's r²SCAN on this structure. That is only an estimate, and may be too wide, since VASP's band edges weren't searched for. The least direct gap with it is estimated in the same way. The coupling can't be added in our DFT code, since our PAW files with 4f electrons in the core are only scalar-relativistic.", "The remaining notes are on the crystal's structure and ground state.", "The ground state's band edges weren't searched for again with spin–orbit coupling, so its gap with that may be too wide."]}, "run_times": {"this_property": ["Our DFT code, HSE06 single point with band energies (12 atoms, 3×3×3 k-mesh, bands at 7 k-points): 2.4 min on 16 vCPUs (AMD EPYC)."]}}